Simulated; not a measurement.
{"formula": "GaAsO4", "space_group": "P3_121", "property": "the elastic constants, and the bulk, shear and Young's moduli", "method": {"name": "small strains, starting from the crystal as relaxed in vdW-DF3-opt2", "program": "VASP 6.6.1", "run_in": "vdW-DF3-opt2", "as_run": ["VASP strained the relaxed crystal, in vdW-DF3-opt2."], "by_quantity": ["bulk modulus: vdW-DF3-opt2, Hill's mean"], "in_general": "The cell is strained slightly along each independent direction, its atoms are relaxed, and the elastic constants are read from the stresses, in the ground state's own method and magnetic order. The moduli are Hill's means for a dense polycrystal at 0 K. They say how a perfect crystal gives at first, and nothing of when it yields or breaks. Our DFT code, VASP or ABINIT gives the forces and stresses, and our own scripts fit the constants to them. Outside our DFT code they also relax the atoms, and they correct VASP's stress for its cutoff."}, "notes": ["VASP strained the relaxed crystal, in vdW-DF3-opt2."], "values": {"bulk_modulus_in_GPa": 37, "shear_modulus_in_GPa": 21, "Young's_modulus_in_GPa": 53}, "structure": {"cell": {"a": 4.973, "c": 11.494}, "sites": [["Ga", "3a", 0.448, 0, "1/3"], ["As", "3b", 0.4457, 0, "5/6"], ["O", "6c", 0.0695, 0.6766, 0.2853], ["O", "6c", 0.0909, 0.6991, 0.7971]], "relaxed_in": "vdW-DF3-opt2", "starting_structure": "a measured one from the Crystallography Open Database"}, "notes_on_the_results": {"notes": ["Elastic constants in GPa (atoms relaxed under strains of about 1%, x along a and y in the plane of a and b): C₁₁ = 53.0, C₁₂ = 22.4, C₁₃ = 24.4, C₃₃ = 97.1, C₄₄ = 25.6, C₁₄ = −2.5.", "A polycrystal, by Hill's mean: bulk modulus 37.0 GPa, shear modulus 21.0 GPa, Young's modulus 53.1 GPa, Poisson's ratio 0.26."]}, "run_times": {"this_calculation": ["The learned potential PET-OMat, finite-difference Hessian to precondition DFT's relaxation, 5 runs (18 atoms): 10 to 13 s each on 4 vCPUs (Intel Xeon), summing to 58 s.", "VASP, vdW-DF3-opt2 relaxation in a fixed cell for the elastic constants, 5 runs (18 atoms, 72 k-points): from 76 s (2 steps) to 6.4 min (5 steps) on 32 vCPUs, summing to 21 min.", "Together these used 11 vCPU-hours."]}}